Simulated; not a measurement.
{"formula": "RbScSnBr6", "space_group": "P312", "property": "effective masses", "method": {"name": "r²SCAN+rVV10 without spin–orbit coupling or phonons, as the bare bands' conductivity masses, averaged over each edge's carriers at 300 K", "program": "The DFT code and BoltzTraP2 26.3.1"}, "notes": ["A carrier's mass is the harmonic mean over directions.", "The distance to the next band is the least at one k-point, among the states within 0.1 eV of the edge.", "A density-of-states mass gives the effective density of states at 300 K, and can lie under the conductivity mass where a band isn't parabolic.", "Spin–orbit coupling on its heavy atoms can change the masses markedly.", "Coordinates of k are in the reciprocal axes of the conventional cell.", "The remaining notes are on the crystal's structure and ground state.", "The gap of a halide in r²SCAN+rVV10 is typically 25 to 35% too narrow, by our tests."], "caution": "Some of these results are doubtful; see the notes after them.", "structure": {"cell": {"a": 7.357, "c": 7.018}, "sites": [["Rb", "1a", 0, 0, 0], ["Sc", "1d", "1/3", "2/3", 0.5], ["Sn", "1f", "2/3", "1/3", 0.5], ["Br", "6l", 0.0307, 0.387, 0.2768]], "relaxed_in": "r²SCAN+rVV10", "starting_structure": "a calculated one from the Alexandria database"}, "values": {"electron_mass_mₑ": 34, "electron_masses_by_direction_mₑ": {"in the ab plane": 37, "along c": 30}, "electron_density_of_states_mass_mₑ": 25, "effective_density_of_conduction_states_at_300_K_per_cm3": 3.2e+21, "conduction_bottom_at": "near k = (0.33, 0.33, 0.07)", "distance_to_the_next_conduction_band_eV": 0.0, "hole_mass_mₑ": 6.5, "hole_masses_by_direction_mₑ": {"in the ab plane": 6.2, "along c": 7.2}, "hole_density_of_states_mass_mₑ": 6.8, "effective_density_of_valence_states_at_300_K_per_cm3": 4.5e+20, "valence_top_at": "near k = (0.67, −0.33, 0.25)", "distance_to_the_next_valence_band_eV": 1.09}, "ground_state": {"method": "r²SCAN+rVV10", "program": "dft", "energy_above_hull_meV_per_atom": 43, "magnetic_order": "none"}, "notes_on_the_results": {"on_the_method": {"known_error": "We have no test on bands as narrow as its electrons' and holes', whose masses depend strongly on the functional, and whose real carriers often hop as small polarons."}}, "run_times": {"this_property": ["r²SCAN+rVV10 single point with band energies, 2 runs (9 atoms, 36 k-points): 11 s (bands at 33 k-points) and 11 s (bands at 2 k-points) on 4 vCPUs.", "r²SCAN+rVV10 single point with band energies, 3 runs (9 atoms, 36 k-points): from 7 s (bands at 176 k-points) to 17 s (bands at 320 k-points) on 16 vCPUs (AMD EPYC), summing to 36 s.", "BoltzTraP2, band interpolation and Boltzmann transport (9 atoms, 4 bands, 169 irreducible k-points): 4 s on 4 vCPUs (AMD EPYC).", "Together these used 11 vCPU-minutes."]}}